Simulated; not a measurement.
{"formula": "Tb2Co3Si5", "space_group": "Ibam", "property": "Bader charges", "method": {"name": "r²SCAN, with Bader's analysis of the density", "program": "our DFT code", "known_error": "In our tests on ten compounds of lanthanides with 4f in the core, our DFT code's charge on the lanthanide was 0.03 to 0.08 e higher than VASP's, and no other element's differed by more."}, "notes": ["Sites are numbered by element in the order of the structure's list, and are given only where an element's atoms differ by 0.05 e or more.", "A Bader charge is not an oxidation state: in a salt it's usually smaller, and in an alloy it also counts how the atoms share the space.", "Our own script averages the atoms' charges, and gives any maximum of the density on a bond between two like atoms of a non-metal or metalloid to those atoms.", "Electrons between the atoms, as in an electride, count as an atom's unless the density has a maximum there.", "The remaining notes are on the crystal's structure and ground state.", "Tb is calculated as trivalent, with its 4f electrons held in the core, so their moment and levels are left out. Its PAW file is pslibrary's, regenerated with an added f projector that was set by agreement with VASP.", "r²SCAN can give a metal moments that are too large, or that the real one lacks, and can choose the wrong order."], "values": {"mean_charges_e": {"Tb": 1.56, "Co": -0.76, "Si": -0.17}, "charges_of_unlike_sites_e": {"Co1": -0.46, "Co2": -0.91, "Si1": 0.01, "Si2": -0.16, "Si3": -0.27}, "mean_basin_volumes_Å3": {"Tb": 15.3, "Co": 14.0, "Si": 14.9}}, "structure": {"cell": {"a": 9.458, "b": 11.229, "c": 5.541}, "sites": [["Tb", "8j", 0.2346, 0.3667, 0], ["Co", "4a", 0, 0, 0.25], ["Co", "8j", 0.1092, 0.6375, 0], ["Si", "4b", 0.5, 0, 0.25], ["Si", "8g", 0, 0.2289, 0.25], ["Si", "8j", 0.1559, 0.101, 0]], "relaxed_in": "r²SCAN", "starting_structure": "a calculated one from the Materials Project"}, "ground_state": {"method": "r²SCAN", "program": "our DFT code", "energy_above_hull_meV_per_atom": 0, "magnetic_order_without_4f_moments": "ferromagnetic"}, "run_times": {"this_property": ["Our DFT code, r²SCAN single point with Bader charges (20 atoms, 360 k-points, spin-polarised): 92 s on 16 vCPUs (AMD EPYC)."]}}